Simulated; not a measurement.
{"formula": "K2Cu3InF12", "space_group": "C2/m", "property": "electric field gradients and quadrupole couplings", "method": {"name": "r²SCAN", "program": "dft", "known_error": "In our tests on 74 crystals, none a known magnet or with a U, 83 quadrupole couplings lay typically 10% from the measured ones, but small ones can be far off, and in four salts with nearly degenerate d orbitals Fe's Mössbauer splittings were mostly 1.6 to 3 times too large."}, "notes": ["The gradients are for atoms at rest. Vzz is the tensor's principal value of largest size. A coupling is the size of eQVzz/h, for the isotope's tabulated quadrupole moment Q (Stone, IAEA, INDC(NDS)-0833, 2021). A site's number counts its element's sites in the structure's order.", "Spin–orbit coupling is left out, which can move the gradients at and beside In. In our tests it moved some heavy elements' by next to nothing, and Bi's in Bi₂Se₃ by over half.", "The gradients are those of the magnetic state, whose order, uneven filling of the orbitals or slight distortion can give a site a gradient or an asymmetry that the structure's symmetry forbids. Where it makes a site's atoms differ, the largest is given. An NQR line leaves out the hyperfine field of that order, which would split it.", "The remaining notes are on the crystal's structure and ground state.", "Without a U, r²SCAN can turn an insulating oxide or halide with moments into a metal.", "r²SCAN can give a metal moments that are too large, or that the real one lacks, and can choose the wrong order."], "caution": "Some of these results are doubtful; see the notes after them.", "values": {"sites": {"K": {"Vzz_1e21_V_per_m2": -2.7, "asymmetry": 0.4, "isotope": "39K", "quadrupole_coupling_size_MHz": 3.94, "highest_NQR_line_MHz": 2.02}, "Cu1": {"Vzz_1e21_V_per_m2": -14.1, "asymmetry": 0.01, "Vzz_axis": "at 89° to its shortest bond (to F)", "isotope": "63Cu", "quadrupole_coupling_size_MHz": 74.8, "highest_NQR_line_MHz": 37.4}, "Cu2": {"Vzz_1e21_V_per_m2": -14.5, "asymmetry": 0.35, "Vzz_axis": "towards a neighbouring F", "isotope": "63Cu", "quadrupole_coupling_size_MHz": 77.0, "highest_NQR_line_MHz": 39.3}, "In": {"Vzz_1e21_V_per_m2": -15.1, "asymmetry": 0.68, "isotope": "115In", "quadrupole_coupling_size_MHz": 281, "highest_NQR_line_MHz": 45.0}, "F1": {"Vzz_1e21_V_per_m2": 8.95, "asymmetry": 0.28}, "F2": {"Vzz_1e21_V_per_m2": 12.4, "asymmetry": 0.21}, "F3": {"Vzz_1e21_V_per_m2": 10.9, "asymmetry": 0.52}, "F4": {"Vzz_1e21_V_per_m2": 13.4, "asymmetry": 0.55}}}, "structure": {"cell": {"a": 11.708, "b": 7.344, "c": 7.589, "beta": 124.76}, "sites": [["K", "4i", 0.4071, 0, 0.6943], ["Cu", "2a", 0, 0, 0], ["Cu", "4e", 0.25, 0.25, 0], ["In", "2c", 0, 0, 0.5], ["F", "4i", 0.1407, 0, 0.4288], ["F", "4i", 0.3062, 0, 0.9916], ["F", "8j", 0.093, 0.2272, 0.7113], ["F", "8j", 0.1343, 0.1831, 0.0942]], "relaxed_in": "r²SCAN", "starting_structure": "a calculated one from the Alexandria database"}, "ground_state": {"method": "r²SCAN", "program": "dft", "energy_above_hull_meV_per_atom": 35, "magnetic_order": "antiferromagnetic", "kind_of_order_is_decided_in_this_method": false}, "notes_on_the_results": {"notes": ["By Löwdin's projections, Cu1's d orbitals hold 9.17 electrons, and dxy + dx²−y² − (dxz + dyz)/2 − dz² is −0.70, with z along the axis of Vzz; Cu2's d orbitals hold 8.95 electrons, and dxy + dx²−y² − (dxz + dyz)/2 − dz² is −0.36, with z along the axis of Vzz. These counts move charge from anions to cations, so they compare only between sites with like neighbours, and to about 0.03 electron. A positive imbalance makes Vzz more positive, but uneven p orbitals, which aren't counted, often outweigh it.", "At K, In, F1, F2, F3 and F4, a coarser mesh of k-points may change the gradient by up to a quarter, or by 0.04 × 10²¹ V/m² where it is small.", "The remaining notes are on the crystal's structure and ground state.", "The crystal's relaxation began in space group R-3m with 18 atoms in the primitive cell, and didn't keep that symmetry.", "The magnetic order is undecided, since the lowest states are too close to rank with confidence.", "Against the structure on which the magnetic orders were first compared, the lowest one's relaxation strains the crystal by up to 7.4% and shifts atoms by up to 0.69 Å."]}, "run_times": {"this_property": ["r²SCAN single point with electric field gradients, 2 runs (36 atoms, spin-polarised): 82 s (108 k-points) and 2.2 min (243 k-points) on 16 vCPUs (Intel Xeon).", "r²SCAN single point (36 atoms, 200 k-points, spin-polarised): 3.6 min on 16 vCPUs (Intel Xeon).", "Together these used 1.9 vCPU-hours."]}}